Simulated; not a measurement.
{"formula": "KVO2(HPO4)", "space_group": "Pbca", "property": "refractive index and optical absorption", "method": {"name": "r²SCAN by independent particles, moved to HSE06's gap, without excitons, local fields, phonons or spin–orbit coupling", "program": "dft", "known_error": "In our tests on 54 crystals with direct gaps over 1.2 eV, it missed the refractive index measured below the gap by 3% on average, while Abbe numbers were about a quarter too high, and absorption near the edge was often only half the measured."}, "notes": ["The onsets share the error of HSE06's gap. In our tests on 25 oxides of early transition metals to which it gave 2 to 4 eV, HSE06 missed the measured gap, mostly an edge of absorption, by 0.4 eV on average, and was usually too wide.", "The remaining notes are on the crystal's structure and ground state.", "In a chromate or an alkali metal's vanadate, the gap in r²SCAN can be too wide, as four were by 15 to 23% in our tests."], "values": {"refractive_index_at_long_wavelengths": 1.8, "electronic_permittivity": 3.23, "refractive_index_at_589_nm": 1.85, "refractive_index_at_589_nm_by_polarisation": {"along a": 1.95, "along b": 1.83, "along c": 1.76}, "birefringence_at_long_wavelengths": 0.163, "birefringence_at_589_nm": 0.196, "abbe_number": 21, "onset_of_direct_absorption_at_1_per_μm_eV": 3.91, "onset_above_band_gap_eV": 0.08, "onset_of_direct_absorption_at_10_per_μm_eV": 4.21, "direct_absorption_at_589_nm_per_μm": 0, "efficiency_of_an_ideal_solar_cell_0.5_μm_thick_by_direct_absorption_percent": 0.1}, "structure": {"cell": {"a": 6.69, "b": 9.189, "c": 16.92}, "sites": [["K", "8c", 0.2297, 0.187, 0.1053], ["V", "8c", 0.0209, 0.5502, 0.7597], ["H", "8c", 0.2089, 0.1019, 0.4578], ["P", "8c", 0.1978, 0.1115, 0.9068], ["O", "8c", 0.0301, 0.1199, 0.2771], ["O", "8c", 0.0356, 0.0451, 0.8528], ["O", "8c", 0.1076, 0.634, 0.8581], ["O", "8c", 0.1276, 0.2477, 0.9471], ["O", "8c", 0.2227, 0.106, 0.7229], ["O", "8c", 0.2424, 0.5011, 0.474]], "relaxed_in": "r²SCAN", "starting_structure": "a calculated one from the Materials Project"}, "ground_state": {"method": "r²SCAN", "program": "dft", "energy_above_hull_meV_per_atom": 0, "magnetic_order": "none"}, "notes_on_the_results": {"notes": ["Every transition is moved up by 1.26 eV, which makes the least direct gap 3.83 eV, as in HSE06. That is also its band gap.", "The transition across r²SCAN's least direct gap, at Γ, is forbidden or nearly so: its Kane energy 2|p|²/m is under 0.01 eV. The first transition at that point whose mean Kane energy is 1 eV or more lies 0.82 eV higher.", "Some polarisation reaches 1 per μm at 3.87 eV, and at 4.23 eV all of them do, a spread of 0.36 eV. By axis, it is first reached at 3.91 eV along a, 4.23 eV along b and 3.87 eV along c.", "Up to 11 eV, the mean ε₂, smoothed by 0.1 eV, has 6 peaks, of which the lowest in energy and the most prominent are 2.6 at 4.7 eV, 2.4 at 5.9 eV, 2.5 at 7.1 eV and 2.6 at 7.9 eV."]}, "run_times": {"this_property": ["HSE06 single point with band energies (80 atoms, 6 k-points, bands at 6 k-points): 1.9 min on 32 vCPUs (Intel Xeon).", "r²SCAN single point with independent-particle optics (80 atoms, 24 k-points, 12-point k-mesh for the optics, 523 bands, k·p interpolation between the k-points): 1.8 min on 16 vCPUs (AMD EPYC).", "r²SCAN single point with independent-particle optics (80 atoms, 24 k-points, 1 k-point for the optics, 161 empty bands): 54 s on 16 vCPUs (AMD EPYC).", "Together these used 1.8 vCPU-hours."]}}